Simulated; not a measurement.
{"formula": "YSn3", "space_group": "Pm-3m", "property": "surface energy and work function", "of": {"face": "(1 1 0)", "termination": "half a plane of Sn, with YSn at 1.66 Å beneath it as cut"}, "method": {"name": "r²SCAN on a slab", "program": "dft", "known_error": "In our r²SCAN tests, work functions were 0.2 eV too low on average and up to 0.7 (37 faces of 16 crystals), and five elements' mean surface energies within 21% of measurement; compounds' are untested."}, "notes": ["The surface stress is rough: in our test on one face of a metal, it went from 0.8 to 1.9 N/m with the mesh and the thickness.", "The cut leaves half of one plane on each side, and a face that ends in a whole plane can have very different values.", "The cut breaks 19.2 Sn–Sn (3.32 Å) and 19.2 Y–Sn (3.32 Å) bonds per nm², for the two new faces together.", "The slab is bare and stoichiometric. A learned potential (PET-OMat) chose its cut and starting positions, from which r²SCAN relaxed it. A reconstruction may have been missed, and no other thickness was tried.", "The values leave out spin–orbit coupling.", "The remaining notes are on the crystal's structure and ground state.", "The measured crystal that matches it was made under high pressure, and may be only metastable at normal pressure.", "A real form can lie above another if it is made at high pressure or temperature. DFT can also misrank two forms, as r²SCAN puts rutile above anatase, and hcp Co above bcc.", "r²SCAN puts grey tin, the reference for Sn, about 0.1 eV per atom too far below white tin, the metal (against the real difference in Mehl et al., arXiv:2010.07168). So a metal's formation energy can be about 0.1 eV too high for each Sn atom, as our fit to measured intermetallics also finds, with a wide scatter. That changes its energy above the hull only where elemental Sn is a competing phase."], "caution": "The crystal's structure or ground state is in some doubt; see the notes after the results.", "values": {"surface_energy_J_per_m2": 0.55, "work_function_eV": 4.15, "tensile_surface_stress_averaged_over_directions_N_per_m": 1.3, "outer_atoms_move_out_from_slab_middle_A": {"Sn": -0.05}}, "structure": {"cell": {"a": 4.696}, "sites": [["Y", "1a", 0, 0, 0], ["Sn", "3c", 0, 0.5, 0.5]], "relaxed_in": "r²SCAN", "starting_structure": "a measured one from the Crystallography Open Database", "slab": {"atoms": 40, "thickness_A": 16.6, "surface_cell": {"a": 6.64, "b": 9.39, "gamma": 90.0}}}, "ground_state": {"method": "r²SCAN", "program": "dft", "energy_above_hull_meV_per_atom": 82, "magnetic_order": "none"}, "notes_on_the_results": {"notes": ["Another cut of this face gives 0.57 J/m², as the mean of its two sides.", "Another cut of this face gives 0.5 J/m².", "The remaining notes are on the crystal's structure and ground state.", "Another structure of this formula, one built by analogy with a form of YGe₃, in space group Cmcm, lies 77 meV per atom below the crystal."]}, "run_times": {"this_property": ["The learned potential PET-OMat, first guess at the structure, which DFT may not use (4 atoms): 11 s on 4 vCPUs (AMD EPYC).", "The learned potential PET-OMat, screening and relaxations of candidate slabs, 3 runs (at most 112 atoms): from 24 s (1 face) to 64 s (9 faces) on 16 vCPUs, summing to 2.0 min.", "r²SCAN relaxation in a fixed cell (24 atoms, 36 k-points, cell with vacuum, 5 steps): 73 s on 4 vCPUs (Intel Xeon Platinum 8259CL).", "r²SCAN single point, 3 runs: from 12 s (4 atoms, 1,944 k-points) to 97 s (8 atoms, 1,080 k-points) on 4 vCPUs, summing to 2.9 min.", "r²SCAN relaxation in a fixed cell, 5 runs (cell with vacuum): from 13 s (12 atoms, 64 k-points, 6 steps) to 70 s (40 atoms, 24 k-points, 6 steps) on 16 vCPUs (AMD EPYC), summing to 3.8 min.", "r²SCAN single point, 4 runs: from 12 s (4 atoms, 2,016 k-points) to 34 s (12 atoms, 144 k-points, cell with vacuum) on 4 vCPUs (AMD EPYC), summing to 1.8 min.", "r²SCAN single point, 4 runs (cell with vacuum): from 42 s (20 atoms, 108 k-points) to 77 s (40 atoms, 54 k-points) on 16 vCPUs (AMD EPYC), summing to 4.0 min.", "Together these used 3.0 vCPU-hours.", "These runs were for 6 cuts of its faces together."]}}